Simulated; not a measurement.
{"material": "YSi on Ga₂AsSb(110)", "family": "semiconductors under one contact", "design": {"semiconductor": "Ga2AsSb", "face": "(110)", "contact": "YSi"}, "name": "YSi on Ga₂AsSb(110)", "semiconductor": "Ga2AsSb", "semiconductor_face": "(110)", "contact": "YSi", "contact_structure": "CrB type", "contact_space_group": "Cmcm", "spin": "none, so any magnetic order is left out", "terminating_element": null, "segregated_element": null, "method": "Periodic cells of alternating semiconductor and contact, each with two interfaces and its own orientation of the contact, which takes the strain. The learned potential PET-MAD chose each cell's endings and arrangement. Our DFT code then relaxed all but the semiconductor's middle in r²SCAN (PAW, 480 eV). A barrier joins r²SCAN's Fermi level to the bulk's HSE06 band edges through the electrostatic potential in that middle, with spin–orbit coupling in the valence edge. It and the interface energy are means of the cell's two interfaces. The interface energy is against the bulk semiconductor and the strained contact, whose strain energy is the learned potential's, at the chemical potentials given, which are in the middle of any range that is left free, and against the pure element for any added atoms. That with no reservoir has each cell at the potentials that favour it least, of those that the two crystals allow with the difference between the two mixed elements held as given. A relaxation has settled once its forces are under 0.12 eV/Å and the next step promises under 0.03 eV, or once they are under 0.35 eV/Å and two steps have gained under 0.03 eV.", "check_against_measurements": {"summary": "The calculated electron barriers were compared with 84 published values, for cleanly laid metals and a few silicides on 16 semiconductors, and their difference between two semiconductors under one contact was 0.42 eV off (root mean square), or 0.38 eV without two partly finished cases. Diamond, SiC, GaN and ZnO were then set aside, as their barriers had been 0.6 to 1.2 eV off in separate checks of changing the contact, and on the other eleven it was 0.30 eV off, against 0.58 eV for predicting none, with barriers that were 0.16 eV too low on average, and nearly 0.4 eV on ZnS, ZnTe and CdTe. The difference between two contacts on one III–V crystal was worse than predicting none, and so was that between two nitrides or other such compounds on Si or Ge. On Ge, counting a later comparison, six of the seven contacts that were calculated under 0.35 eV measure 0.49 to 0.60. The ordered alloys, InAs, GaSb, AlSb, AlP, BP, BAs, BeTe, CdSe, the polar faces of CdS, compound contacts on any of these but Si and Ge, hole barriers, interface energies and the effect of changing the face are unchecked.", "properties": {"electron barrier": {"bar": "missed, with an error in a change of 0.42 eV, against a bar of 0.40 and 1.50 for predicting no change, once two partly finished cases are counted", "least_change_taken_as_resolved": "0.45 eV"}}, "failed": {"a barrier's change between two contacts on one III–V crystal": "an error in a change of 0.22 eV, against a bar of 0.40 and 0.17 for predicting no change", "a barrier's change between two nitrides or other such compounds on Si or Ge": "an error in a change of 0.36 eV, against a bar of 0.40 and 0.26 for predicting no change"}}, "notes": ["arsenic's chemical potential is against its layers as r²SCAN relaxed them, which lie much further apart than in grey arsenic", "every interface is clean and at 0 K; the search lets the outer 3 to 4 Å of each crystal mix, which for a reactive metal can take up most or all of the contact, as that may be only 11 Å thick", "the search is short and can miss the lowest arrangement, and the barriers have no image lowering or band bending", "the k-mesh is shifted to leave out the zone's centre, so states at a band's very edge aren't sampled; a negative barrier means that the Fermi level lies in the band, and its size is rough", "VASP supplied the band edges' small steps from the k-mesh to the true extrema, and the spin–orbit shift", "the two mixed elements' chemical potentials differ as the energies of formation of GaAs and GaSb do, or as nearly as the contact allows", "Ga₂AsSb is an ordered crystal, which stands for the alloy with equal parts", "a parent compound's calculated gap is 0.2 to 0.4 eV too narrow, so this crystal's is probably narrower than the real alloy's"], "caution": "Some of these results are doubtful; see the notes after them.", "electron_barrier_eV": 0.14, "hole_barrier_eV": 0.27, "hse06_band_gap_eV": 0.41, "interface_energy_J_per_m2": -0.42, "interface_energy_with_no_reservoir_J_per_m2": 0.6, "values_are": "means over the cells", "cells_without_a_result": 0, "barrier_standard_error_eV": 0.13, "barrier_standard_error_is": "from the difference between a cell's two interfaces", "chemical_potentials_against_the_elements_eV": {"Ga": -0.2, "As": -0.63, "Sb": -0.2, "Y": -0.92, "Si": -0.92}, "cells": [{"contact_face": "(010)", "contact_strains_percent": [2.5, -2.6], "area_angstrom2": 98.6, "formula": "As24Ga44Sb25Si24Y35", "electron_barrier_eV": 0.2, "hole_barrier_eV": 0.21, "interface_energy_J_per_m2": -0.37, "rough_electron_barriers_at_the_semiconductors_upper_and_lower_faces_from_the_field_in_its_middle_eV": [0.08, 0.33], "depth_of_the_deepest_atom_whose_bonding_differs_from_the_bulks_angstrom": 6.3, "k_mesh": [4, 2, 1], "largest_force_eV_per_angstrom": 0.093, "relaxation_settled": true, "thickest_mixed_layer_angstrom": 3.4, "contact_atoms": 59, "contact_atoms_over_3.6_angstrom_from_the_semiconductors": 30, "structure_from_the_learned_potential": {"lattice_angstrom": [[8.351, 0.0, 0.0], [0.0, 11.811, 0.0], [-4.121, -4.559, 37.681]], "species": ["Si", "Si", "Si", "Si", "Si", "Si", "Y", "Y", "Y", "Y", "Y", "Y", "Sb", "Sb", "Ga", "As", "Sb", "Sb", "Y", "Sb", "Y", "Y", "Y", "Ga", "As", "Ga", "Ga", "As", "As", "Ga", "Ga", "As", "Ga", "Ga", "Ga", "Ga", "Sb", "Sb", "Sb", "Sb", "As", "Ga", "As", "Ga", "As", "Ga", "As", "Ga", "Ga", "Sb", "Ga", "Sb", "Ga", "Sb", "Ga", "Sb", "As", "Ga", "As", "Ga", "As", "Ga", "As", "Ga", "Ga", "Sb", "Ga", "Sb", "Ga", "Sb", "Ga", "Sb", "As", "Ga", "As", "Ga", "As", "Ga", "As", "Ga", "Ga", "Sb", "Ga", "Sb", "Ga", "Sb", "Ga", "Sb", "As", "As", "Ga", "As", "As", "Ga", "Ga", "Ga", "Y", "Ga", "Ga", "Sb", "Ga", "Ga", "Ga", "Ga", "Y", "Sb", "Sb", "Sb", "As", "As", "As", "Y", "Y", "Y", "Y", "Y", "Y", "Y", "Y", "Y", "Y", "Y", "Si", "Si", "Si", "Si", "Si", "Si", "Si", "Si", "Si", "Si", "Si", "Si", "Y", "Y", "Y", "Y", "Y", "Y", "Y", "Y", "Y", "Y", "Y", "Y", "Si", "Si", "Si", "Si", "Si", "Si"], "cartesian_positions_angstrom": [[4.206, 6.711, -15.905], [4.207, 10.657, -15.931], [4.2, 2.778, -15.77], [8.372, 10.695, -15.726], [8.41, 6.742, -15.598], [8.4, 2.703, -15.579], [6.26, 4.735, -14.839], [6.222, 0.855, -14.885], [2.161, 4.696, -14.823], [6.296, 8.7, -14.851], [2.151, 8.755, -14.825], [2.196, 0.787, -14.821], [4.382, 10.679, -13.367], [4.158, 6.694, -13.282], [8.231, 11.187, -13.24], [8.431, 5.235, -13.024], [8.342, 8.51, -12.541], [5.39, 2.908, -12.404], [8.324, 2.474, -12.372], [2.818, 1.84, -11.758], [2.095, 10.665, -11.348], [6.386, 6.07, -11.21], [1.914, 6.32, -11.156], [7.93, 12.247, -10.441], [4.208, 10.379, -9.401], [6.279, 3.074, -9.721], [6.169, 8.803, -9.812], [4.196, 4.79, -9.461], [8.376, 4.65, -9.459], [2.198, 3.221, -9.53], [2.336, 8.68, -9.372], [8.352, 10.182, -9.199], [4.18, 11.703, -7.351], [8.354, 11.738, -7.275], [8.263, 5.808, -7.233], [4.238, 5.819, -7.235], [6.252, 1.558, -7.454], [2.1, 1.551, -7.411], [6.25, 7.454, -7.394], [2.079, 7.275, -7.215], [0.0, 10.334, -5.22], [6.264, 8.96, -5.22], [0.0, 4.429, -5.22], [6.264, 3.055, -5.22], [4.176, 10.334, -5.22], [2.088, 8.96, -5.22], [4.176, 4.429, -5.22], [2.088, 3.055, -5.22], [0.0, 11.708, -3.132], [6.264, 7.381, -3.132], [0.0, 5.803, -3.132], [6.264, 1.476, -3.132], [4.176, 11.708, -3.132], [2.088, 7.381, -3.132], [4.176, 5.803, -3.132], [2.088, 1.476, -3.132], [0.0, 10.334, -1.044], [6.264, 8.96, -1.044], [0.0, 4.429, -1.044], [6.264, 3.055, -1.044], [4.176, 10.334, -1.044], [2.088, 8.96, -1.044], [4.176, 4.429, -1.044], [2.088, 3.055, -1.044], [0.0, 11.708, 1.044], [6.264, 7.381, 1.044], [0.0, 5.803, 1.044], [6.264, 1.476, 1.044], [4.176, 11.708, 1.044], [2.088, 7.381, 1.044], [4.176, 5.803, 1.044], [2.088, 1.476, 1.044], [0.0, 10.334, 3.132], [6.264, 8.96, 3.132], [0.0, 4.429, 3.132], [6.264, 3.055, 3.132], [4.176, 10.334, 3.132], [2.088, 8.96, 3.132], [4.176, 4.429, 3.132], [2.088, 3.055, 3.132], [0.0, 11.708, 5.22], [6.264, 7.381, 5.22], [0.0, 5.803, 5.22], [6.264, 1.476, 5.22], [4.176, 11.708, 5.22], [2.088, 7.381, 5.22], [4.176, 5.803, 5.22], [2.088, 1.476, 5.22], [8.278, 4.416, 7.308], [0.264, 10.696, 7.41], [2.111, 9.139, 7.083], [4.249, 4.49, 7.331], [4.154, 10.467, 7.418], [2.071, 3.086, 7.291], [6.281, 2.905, 7.442], [7.34, 8.664, 8.026], [4.692, 7.459, 8.248], [7.492, 6.132, 9.03], [5.842, 10.397, 9.43], [1.621, 7.571, 9.111], [2.642, 5.02, 9.314], [2.284, 11.226, 9.087], [6.254, 1.29, 9.345], [2.199, 2.029, 9.508], [6.45, 8.16, 11.923], [0.023, 2.13, 11.157], [4.32, 2.192, 11.263], [4.304, 6.166, 11.344], [4.265, 10.025, 11.639], [0.088, 6.11, 11.674], [0.097, 10.082, 11.744], [6.347, 11.882, 12.118], [2.119, 8.168, 12.045], [6.43, 4.216, 12.09], [2.107, 4.173, 12.096], [2.184, 11.924, 12.047], [4.273, 10.046, 14.509], [4.262, 2.168, 14.448], [0.093, 2.159, 14.451], [4.266, 6.118, 14.463], [0.086, 6.113, 14.511], [0.093, 10.053, 14.554], [6.346, 4.136, 15.096], [6.345, 12.023, 15.148], [2.183, 4.139, 15.106], [2.184, 8.075, 15.151], [2.186, 12.022, 15.135], [6.346, 8.08, 15.126], [6.348, 2.174, 16.716], [2.184, 2.172, 16.717], [6.344, 6.103, 16.713], [2.185, 6.102, 16.723], [6.346, 10.049, 16.748], [2.188, 10.052, 16.751], [4.266, 4.138, 17.44], [0.089, 4.128, 17.436], [4.268, 8.075, 17.451], [0.088, 8.07, 17.446], [4.267, 12.019, 17.471], [0.091, 12.029, 17.455], [6.319, 2.155, 19.783], [2.215, 2.147, 19.782], [6.329, 6.119, 19.727], [2.195, 6.116, 19.727], [6.321, 10.039, 19.756], [2.207, 10.05, 19.761], [4.265, 4.139, 20.458], [0.086, 4.13, 20.373], [4.262, 8.089, 20.497], [0.085, 8.117, 20.392], [4.276, 11.999, 20.554], [0.083, 11.957, 20.405]]}, "structure_relaxed_in_r2scan": {"lattice_angstrom": [[8.351, 0.0, 0.0], [0.0, 11.811, 0.0], [-4.11, -4.548, 37.689]], "species": ["Si", "Si", "Si", "Si", "Si", "Si", "Y", "Y", "Y", "Y", "Y", "Y", "Sb", "Sb", "Ga", "As", "Sb", "Sb", "Y", "Sb", "Y", "Y", "Y", "Ga", "As", "Ga", "Ga", "As", "As", "Ga", "Ga", "As", "Ga", "Ga", "Ga", "Ga", "Sb", "Sb", "Sb", "Sb", "As", "Ga", "As", "Ga", "As", "Ga", "As", "Ga", "Ga", "Sb", "Ga", "Sb", "Ga", "Sb", "Ga", "Sb", "As", "Ga", "As", "Ga", "As", "Ga", "As", "Ga", "Ga", "Sb", "Ga", "Sb", "Ga", "Sb", "Ga", "Sb", "As", "Ga", "As", "Ga", "As", "Ga", "As", "Ga", "Ga", "Sb", "Ga", "Sb", "Ga", "Sb", "Ga", "Sb", "As", "As", "Ga", "As", "As", "Ga", "Ga", "Ga", "Y", "Ga", "Ga", "Sb", "Ga", "Ga", "Ga", "Ga", "Y", "Sb", "Sb", "Sb", "As", "As", "As", "Y", "Y", "Y", "Y", "Y", "Y", "Y", "Y", "Y", "Y", "Y", "Si", "Si", "Si", "Si", "Si", "Si", "Si", "Si", "Si", "Si", "Si", "Si", "Y", "Y", "Y", "Y", "Y", "Y", "Y", "Y", "Y", "Y", "Y", "Y", "Si", "Si", "Si", "Si", "Si", "Si"], "cartesian_positions_angstrom": [[4.199, 6.693, -15.888], [4.198, 10.658, -15.902], [4.194, 2.774, -15.739], [8.373, 10.686, -15.722], [8.395, 6.75, -15.639], [8.388, 2.706, -15.601], [6.248, 4.746, -14.842], [6.217, 0.833, -14.893], [2.163, 4.714, -14.843], [6.287, 8.699, -14.842], [2.147, 8.744, -14.821], [2.183, 0.779, -14.838], [4.384, 10.664, -13.333], [4.176, 6.723, -13.289], [8.227, 11.168, -13.203], [8.437, 5.182, -13.027], [8.346, 8.463, -12.514], [5.363, 2.954, -12.398], [8.289, 2.434, -12.377], [2.81, 1.852, -11.813], [2.14, 10.667, -11.326], [6.434, 6.092, -11.218], [1.918, 6.305, -11.176], [7.814, 12.133, -10.515], [4.22, 10.35, -9.367], [6.225, 3.105, -9.7], [6.16, 8.76, -9.797], [4.187, 4.793, -9.451], [8.376, 4.619, -9.455], [2.208, 3.212, -9.527], [2.374, 8.611, -9.41], [8.373, 10.128, -9.207], [4.182, 11.708, -7.345], [8.353, 11.729, -7.31], [8.284, 5.796, -7.241], [4.235, 5.834, -7.216], [6.249, 1.559, -7.453], [2.102, 1.553, -7.414], [6.267, 7.444, -7.376], [2.084, 7.293, -7.209], [0.0, 10.334, -5.22], [6.264, 8.96, -5.22], [0.0, 4.429, -5.22], [6.264, 3.055, -5.22], [4.176, 10.334, -5.22], [2.088, 8.96, -5.22], [4.176, 4.429, -5.22], [2.088, 3.055, -5.22], [0.0, 11.708, -3.132], [6.264, 7.381, -3.132], [0.0, 5.803, -3.132], [6.264, 1.476, -3.132], [4.176, 11.708, -3.132], [2.088, 7.381, -3.132], [4.176, 5.803, -3.132], [2.088, 1.476, -3.132], [0.0, 10.334, -1.044], [6.264, 8.96, -1.044], [0.0, 4.429, -1.044], [6.264, 3.055, -1.044], [4.176, 10.334, -1.044], [2.088, 8.96, -1.044], [4.176, 4.429, -1.044], [2.088, 3.055, -1.044], [0.0, 11.708, 1.044], [6.264, 7.381, 1.044], [0.0, 5.803, 1.044], [6.264, 1.476, 1.044], [4.176, 11.708, 1.044], [2.088, 7.381, 1.044], [4.176, 5.803, 1.044], [2.088, 1.476, 1.044], [0.0, 10.334, 3.132], [6.264, 8.96, 3.132], [0.0, 4.429, 3.132], [6.264, 3.055, 3.132], [4.176, 10.334, 3.132], [2.088, 8.96, 3.132], [4.176, 4.429, 3.132], [2.088, 3.055, 3.132], [0.0, 11.708, 5.22], [6.264, 7.381, 5.22], [0.0, 5.803, 5.22], [6.264, 1.476, 5.22], [4.176, 11.708, 5.22], [2.088, 7.381, 5.22], [4.176, 5.803, 5.22], [2.088, 1.476, 5.22], [8.272, 4.408, 7.294], [0.276, 10.69, 7.414], [2.113, 9.115, 7.105], [4.242, 4.481, 7.322], [4.129, 10.499, 7.456], [2.068, 3.068, 7.274], [6.271, 2.898, 7.454], [7.285, 8.698, 8.012], [4.713, 7.454, 8.284], [7.497, 6.186, 8.989], [5.814, 10.368, 9.475], [1.624, 7.539, 9.12], [2.698, 5.047, 9.332], [2.266, 11.439, 9.015], [6.253, 1.307, 9.39], [2.202, 2.257, 9.591], [6.46, 8.145, 11.968], [0.032, 2.122, 11.228], [4.333, 2.176, 11.318], [4.319, 6.154, 11.353], [4.254, 10.021, 11.663], [0.094, 6.101, 11.73], [0.109, 10.045, 11.726], [6.357, 11.848, 12.123], [2.128, 8.138, 12.073], [6.438, 4.216, 12.137], [2.119, 4.189, 12.128], [2.186, 11.891, 12.054], [4.275, 10.017, 14.535], [4.268, 2.161, 14.469], [0.092, 2.15, 14.469], [4.267, 6.11, 14.497], [0.087, 6.104, 14.558], [0.094, 10.041, 14.571], [6.349, 4.133, 15.118], [6.348, 12.004, 15.16], [2.183, 4.132, 15.122], [2.188, 8.067, 15.173], [2.192, 12.002, 15.132], [6.35, 8.07, 15.133], [6.353, 2.16, 16.745], [2.186, 2.168, 16.736], [6.348, 6.099, 16.758], [2.184, 6.102, 16.767], [6.349, 10.043, 16.773], [2.189, 10.041, 16.779], [4.273, 4.148, 17.441], [0.089, 4.127, 17.449], [4.271, 8.069, 17.472], [0.088, 8.065, 17.453], [4.27, 12.003, 17.479], [0.094, 12.017, 17.458], [6.314, 2.154, 19.785], [2.223, 2.152, 19.778], [6.332, 6.113, 19.748], [2.199, 6.108, 19.747], [6.332, 10.037, 19.768], [2.198, 10.049, 19.768], [4.27, 4.134, 20.463], [0.088, 4.13, 20.398], [4.265, 8.091, 20.488], [0.09, 8.109, 20.403], [4.274, 11.998, 20.542], [0.087, 11.958, 20.389]]}}, {"contact_face": "(010)", "contact_strains_percent": [6.4, -6.1], "area_angstrom2": 98.6, "formula": "As27Ga50Sb24Si24Y39", "electron_barrier_eV": 0.08, "hole_barrier_eV": 0.33, "interface_energy_J_per_m2": -0.46, "rough_electron_barriers_at_the_semiconductors_upper_and_lower_faces_from_the_field_in_its_middle_eV": [0.3, -0.15], "k_mesh": [4, 2, 1], "largest_force_eV_per_angstrom": 0.035, "relaxation_settled": true, "thickest_mixed_layer_angstrom": 2.8, "contact_atoms": 63, "contact_atoms_over_3.6_angstrom_from_the_semiconductors": 36, "structure_from_the_learned_potential": {"lattice_angstrom": [[0.0, 5.905, 0.0], [-16.703, 0.0, 0.0], [2.456, -2.785, 40.605]], "species": ["Si", "Si", "Si", "Si", "Si", "Si", "Y", "Y", "Y", "Y", "Y", "Y", "Y", "Y", "Y", "As", "As", "Y", "Ga", "Ga", "Y", "Y", "Ga", "As", "Ga", "Y", "Y", "Sb", "Sb", "Ga", "Ga", "Ga", "Sb", "Sb", "As", "As", "Ga", "Ga", "As", "As", "Ga", "Ga", "Ga", "Ga", "Ga", "Ga", "Sb", "Sb", "Sb", "Sb", "As", "Ga", "As", "Ga", "As", "Ga", "As", "Ga", "Ga", "Sb", "Ga", "Sb", "Ga", "Sb", "Ga", "Sb", "As", "Ga", "As", "Ga", "As", "Ga", "As", "Ga", "Ga", "Sb", "Ga", "Sb", "Ga", "Sb", "Ga", "Sb", "As", "Ga", "As", "Ga", "As", "Ga", "As", "Ga", "Ga", "Sb", "Ga", "Sb", "Ga", "Sb", "Ga", "Sb", "As", "As", "As", "Ga", "As", "Ga", "Ga", "Ga", "Ga", "Ga", "Ga", "Sb", "Sb", "Sb", "Sb", "Y", "Ga", "As", "Ga", "Ga", "As", "Ga", "Y", "As", "As", "Y", "Y", "Y", "Y", "Y", "Y", "Y", "Y", "Y", "Y", "Y", "Si", "Si", "Si", "Si", "Si", "Si", "Si", "Si", "Si", "Si", "Si", "Si", "Y", "Y", "Y", "Y", "Y", "Y", "Y", "Y", "Y", "Y", "Y", "Y", "Si", "Si", "Si", "Si", "Si", "Si"], "cartesian_positions_angstrom": [[-4.12, 5.321, -18.084], [-15.234, 5.086, -17.818], [-9.798, 4.894, -17.677], [-6.916, 2.268, -18.019], [-1.33, 2.254, -17.927], [-12.478, 2.027, -17.681], [-6.957, 5.244, -17.395], [-1.331, 5.215, -17.31], [-4.133, 2.384, -17.33], [-9.667, 1.999, -17.088], [-15.266, 2.13, -17.068], [-12.504, 4.983, -16.908], [-4.143, 5.421, -15.085], [-6.85, 2.137, -14.755], [-1.433, 2.157, -14.704], [-6.859, 5.082, -14.647], [-1.427, 5.099, -14.581], [-12.495, 1.984, -14.376], [-9.675, 1.998, -14.324], [-15.313, 2.059, -14.312], [-15.356, 5.013, -14.278], [-9.637, 4.943, -14.381], [-4.147, 2.717, -14.341], [-12.493, 4.907, -13.938], [-4.166, 1.03, -12.514], [-5.973, 4.591, -11.994], [-2.365, 4.593, -11.958], [-10.393, 1.684, -11.736], [-14.634, 1.685, -11.729], [-12.511, 5.945, -11.606], [-16.402, 5.588, -11.495], [-8.647, 5.565, -11.54], [-6.643, 1.662, -11.565], [-1.701, 1.663, -11.53], [-12.517, 4.521, -9.515], [-4.175, 4.418, -9.476], [-14.615, 3.138, -9.458], [-10.415, 3.135, -9.47], [0.001, 4.478, -9.254], [-8.337, 4.484, -9.274], [-6.278, 3.005, -9.302], [-2.07, 3.012, -9.281], [-12.519, 5.805, -7.326], [-4.178, 5.736, -7.349], [-16.659, 5.851, -7.229], [-8.39, 5.845, -7.238], [-10.465, 1.518, -7.372], [-14.579, 1.514, -7.368], [-6.254, 1.423, -7.273], [-2.098, 1.419, -7.266], [-12.527, 4.429, -5.22], [-14.615, 3.055, -5.22], [-8.351, 4.429, -5.22], [-10.439, 3.055, -5.22], [-4.176, 4.429, -5.22], [-6.264, 3.055, -5.22], [-16.703, 4.429, -5.22], [-2.088, 3.055, -5.22], [-12.527, 5.803, -3.132], [-14.615, 1.476, -3.132], [-8.351, 5.803, -3.132], [-10.439, 1.476, -3.132], [-4.176, 5.803, -3.132], [-6.264, 1.476, -3.132], [-16.703, 5.803, -3.132], [-2.088, 1.476, -3.132], [-12.527, 4.429, -1.044], [-14.615, 3.055, -1.044], [-8.351, 4.429, -1.044], [-10.439, 3.055, -1.044], [-4.176, 4.429, -1.044], [-6.264, 3.055, -1.044], [-16.703, 4.429, -1.044], [-2.088, 3.055, -1.044], [-12.527, 5.803, 1.044], [-14.615, 1.476, 1.044], [-8.351, 5.803, 1.044], [-10.439, 1.476, 1.044], [-4.176, 5.803, 1.044], [-6.264, 1.476, 1.044], [-16.703, 5.803, 1.044], [-2.088, 1.476, 1.044], [-12.527, 4.429, 3.132], [-14.615, 3.055, 3.132], [-8.351, 4.429, 3.132], [-10.439, 3.055, 3.132], [-4.176, 4.429, 3.132], [-6.264, 3.055, 3.132], [-16.703, 4.429, 3.132], [-2.088, 3.055, 3.132], [-12.527, 5.803, 5.22], [-14.615, 1.476, 5.22], [-8.351, 5.803, 5.22], [-10.439, 1.476, 5.22], [-4.176, 5.803, 5.22], [-6.264, 1.476, 5.22], [-16.703, 5.803, 5.22], [-2.088, 1.476, 5.22], [-16.682, 4.331, 7.154], [-12.498, 4.429, 7.281], [-8.34, 4.558, 7.326], [-10.374, 3.097, 7.193], [-4.189, 4.508, 7.363], [-6.302, 3.177, 7.267], [-2.119, 3.071, 7.34], [-14.546, 2.937, 7.425], [-16.67, 5.837, 9.036], [-12.581, 5.533, 9.552], [-4.243, 5.932, 9.48], [-10.711, 1.744, 9.482], [-2.059, 1.514, 9.543], [-5.904, 2.098, 9.662], [-14.591, 1.375, 9.673], [-9.765, 4.633, 9.851], [-8.276, 1.154, 10.293], [-16.647, 4.049, 10.717], [-7.246, 2.702, 12.038], [-1.53, 2.651, 11.997], [-4.366, 5.522, 12.045], [-15.459, 5.406, 12.348], [-12.59, 5.225, 12.65], [-12.636, 2.298, 12.562], [-9.877, 5.122, 12.646], [-1.62, 5.614, 12.485], [-4.378, 2.647, 12.445], [-7.13, 5.591, 12.586], [-15.321, 2.426, 12.612], [-9.965, 2.211, 12.753], [-1.518, 2.568, 14.946], [-7.13, 2.602, 15.06], [-4.32, 5.6, 14.961], [-15.436, 5.384, 15.151], [-12.663, 2.302, 15.322], [-9.847, 5.237, 15.372], [-4.311, 2.653, 15.624], [-1.554, 5.511, 15.676], [-7.033, 5.632, 15.685], [-15.473, 2.432, 15.835], [-9.888, 2.296, 16.001], [-12.667, 5.264, 15.964], [-11.331, 0.767, 17.558], [-8.609, 3.626, 17.6], [-0.2, 1.024, 17.299], [-14.116, 3.851, 17.45], [-5.77, 1.044, 17.28], [-2.979, 4.056, 17.202], [-11.346, 3.725, 18.291], [-8.527, 0.751, 18.229], [-0.214, 3.974, 18.037], [-14.134, 0.884, 18.178], [-5.789, 4.024, 18.001], [-2.986, 1.118, 17.974], [-11.354, 0.765, 20.565], [-8.552, 3.698, 20.589], [-0.221, 1.01, 20.323], [-14.119, 3.846, 20.456], [-5.824, 1.063, 20.378], [-2.993, 4.059, 20.253], [-11.353, 3.731, 21.331], [-8.602, 0.777, 21.348], [-0.226, 3.979, 21.046], [-14.146, 0.872, 21.179], [-5.729, 4.101, 20.978], [-3.002, 1.106, 20.978]]}, "structure_relaxed_in_r2scan": {"lattice_angstrom": [[0.0, 5.905, 0.0], [-16.703, 0.0, 0.0], [2.381, -2.881, 40.6]], "species": ["Si", "Si", "Si", "Si", "Si", "Si", "Y", "Y", "Y", "Y", "Y", "Y", "Y", "Y", "Y", "As", "As", "Y", "Ga", "Ga", "Y", "Y", "Ga", "As", "Ga", "Y", "Y", "Sb", "Sb", "Ga", "Ga", "Ga", "Sb", "Sb", "As", "As", "Ga", "Ga", "As", "As", "Ga", "Ga", "Ga", "Ga", "Ga", "Ga", "Sb", "Sb", "Sb", "Sb", "As", "Ga", "As", "Ga", "As", "Ga", "As", "Ga", "Ga", "Sb", "Ga", "Sb", "Ga", "Sb", "Ga", "Sb", "As", "Ga", "As", "Ga", "As", "Ga", "As", "Ga", "Ga", "Sb", "Ga", "Sb", "Ga", "Sb", "Ga", "Sb", "As", "Ga", "As", "Ga", "As", "Ga", "As", "Ga", "Ga", "Sb", "Ga", "Sb", "Ga", "Sb", "Ga", "Sb", "As", "As", "As", "Ga", "As", "Ga", "Ga", "Ga", "Ga", "Ga", "Ga", "Sb", "Sb", "Sb", "Sb", "Y", "Ga", "As", "Ga", "Ga", "As", "Ga", "Y", "As", "As", "Y", "Y", "Y", "Y", "Y", "Y", "Y", "Y", "Y", "Y", "Y", "Si", "Si", "Si", "Si", "Si", "Si", "Si", "Si", "Si", "Si", "Si", "Si", "Y", "Y", "Y", "Y", "Y", "Y", "Y", "Y", "Y", "Y", "Y", "Y", "Si", "Si", "Si", "Si", "Si", "Si"], "cartesian_positions_angstrom": [[-4.105, 5.381, -18.092], [-15.221, 5.082, -17.767], [-9.8, 4.846, -17.605], [-6.953, 2.217, -17.928], [-1.314, 2.304, -17.876], [-12.481, 1.976, -17.635], [-6.951, 5.216, -17.427], [-1.318, 5.259, -17.319], [-4.152, 2.412, -17.35], [-9.687, 1.942, -17.076], [-15.251, 2.141, -17.043], [-12.507, 4.951, -16.855], [-4.142, 5.387, -15.089], [-6.89, 2.135, -14.766], [-1.431, 2.202, -14.719], [-6.883, 5.079, -14.675], [-1.417, 5.135, -14.595], [-12.514, 1.943, -14.281], [-9.71, 1.997, -14.324], [-15.317, 2.086, -14.309], [-15.342, 5.025, -14.285], [-9.667, 4.934, -14.369], [-4.168, 2.649, -14.376], [-12.503, 4.858, -13.874], [-4.171, 0.985, -12.54], [-5.957, 4.54, -12.025], [-2.384, 4.56, -11.982], [-10.357, 1.662, -11.726], [-14.67, 1.679, -11.72], [-12.51, 5.963, -11.575], [-16.435, 5.61, -11.48], [-8.613, 5.574, -11.52], [-6.614, 1.62, -11.544], [-1.739, 1.636, -11.526], [-12.518, 4.539, -9.489], [-4.179, 4.414, -9.483], [-14.611, 3.146, -9.474], [-10.425, 3.141, -9.482], [-0.008, 4.469, -9.263], [-8.332, 4.468, -9.276], [-6.277, 2.993, -9.289], [-2.076, 3.0, -9.275], [-12.522, 5.824, -7.318], [-4.178, 5.727, -7.352], [-16.657, 5.842, -7.238], [-8.393, 5.837, -7.245], [-10.462, 1.526, -7.379], [-14.584, 1.526, -7.375], [-6.252, 1.414, -7.26], [-2.1, 1.412, -7.256], [-12.527, 4.429, -5.22], [-14.615, 3.055, -5.22], [-8.351, 4.429, -5.22], [-10.439, 3.055, -5.22], [-4.176, 4.429, -5.22], [-6.264, 3.055, -5.22], [-16.703, 4.429, -5.22], [-2.088, 3.055, -5.22], [-12.527, 5.803, -3.132], [-14.615, 1.476, -3.132], [-8.351, 5.803, -3.132], [-10.439, 1.476, -3.132], [-4.176, 5.803, -3.132], [-6.264, 1.476, -3.132], [-16.703, 5.803, -3.132], [-2.088, 1.476, -3.132], [-12.527, 4.429, -1.044], [-14.615, 3.055, -1.044], [-8.351, 4.429, -1.044], [-10.439, 3.055, -1.044], [-4.176, 4.429, -1.044], [-6.264, 3.055, -1.044], [-16.703, 4.429, -1.044], [-2.088, 3.055, -1.044], [-12.527, 5.803, 1.044], [-14.615, 1.476, 1.044], [-8.351, 5.803, 1.044], [-10.439, 1.476, 1.044], [-4.176, 5.803, 1.044], [-6.264, 1.476, 1.044], [-16.703, 5.803, 1.044], [-2.088, 1.476, 1.044], [-12.527, 4.429, 3.132], [-14.615, 3.055, 3.132], [-8.351, 4.429, 3.132], [-10.439, 3.055, 3.132], [-4.176, 4.429, 3.132], [-6.264, 3.055, 3.132], [-16.703, 4.429, 3.132], [-2.088, 3.055, 3.132], [-12.527, 5.803, 5.22], [-14.615, 1.476, 5.22], [-8.351, 5.803, 5.22], [-10.439, 1.476, 5.22], [-4.176, 5.803, 5.22], [-6.264, 1.476, 5.22], [-16.703, 5.803, 5.22], [-2.088, 1.476, 5.22], [-16.679, 4.314, 7.13], [-12.478, 4.442, 7.274], [-8.344, 4.576, 7.322], [-10.362, 3.102, 7.202], [-4.198, 4.52, 7.347], [-6.314, 3.2, 7.246], [-2.132, 3.084, 7.338], [-14.52, 2.956, 7.414], [-16.608, 5.858, 8.986], [-12.562, 5.555, 9.54], [-4.299, 6.007, 9.465], [-10.624, 1.729, 9.491], [-2.038, 1.478, 9.498], [-5.917, 2.203, 9.663], [-14.545, 1.417, 9.614], [-9.74, 4.613, 9.894], [-8.195, 1.068, 10.341], [-16.574, 4.128, 10.729], [-7.222, 2.667, 12.096], [-1.503, 2.695, 11.887], [-4.375, 5.591, 12.063], [-15.518, 5.314, 12.534], [-12.629, 5.193, 12.648], [-12.621, 2.282, 12.587], [-9.91, 5.116, 12.697], [-1.62, 5.646, 12.498], [-4.334, 2.726, 12.402], [-7.155, 5.525, 12.662], [-15.306, 2.356, 12.59], [-9.949, 2.199, 12.79], [-1.459, 2.635, 14.92], [-7.088, 2.573, 15.151], [-4.302, 5.729, 14.969], [-15.437, 5.357, 15.244], [-12.666, 2.251, 15.36], [-9.852, 5.196, 15.418], [-4.238, 2.806, 15.477], [-1.548, 5.586, 15.703], [-7.03, 5.591, 15.7], [-15.469, 2.413, 15.877], [-9.881, 2.24, 16.032], [-12.671, 5.215, 15.99], [-11.362, 0.678, 17.635], [-8.623, 3.54, 17.68], [-0.205, 1.039, 17.339], [-14.119, 3.796, 17.519], [-5.854, 0.948, 17.402], [-2.966, 4.121, 17.199], [-11.365, 3.644, 18.331], [-8.582, 0.644, 18.283], [-0.22, 3.984, 18.049], [-14.147, 0.848, 18.212], [-5.786, 3.939, 17.996], [-3.025, 1.176, 17.93], [-11.406, 0.661, 20.61], [-8.612, 3.587, 20.642], [-0.253, 0.987, 20.341], [-14.167, 3.774, 20.495], [-5.843, 1.008, 20.406], [-3.02, 4.081, 20.251], [-11.41, 3.624, 21.365], [-8.646, 0.656, 21.363], [-0.263, 3.969, 21.011], [-14.191, 0.804, 21.192], [-5.766, 4.038, 20.94], [-3.012, 1.147, 20.885]]}}], "notes_on_the_results": {"notes": ["in cell 1 the two interfaces together are rich in the semiconductor's anions, as the search could choose among a face's endings and add atoms; a real contact with fewer to draw on could have another barrier", "at electron barriers under 0.19 eV the Fermi level is inside r²SCAN's own conduction band, whose electrons may hold the barrier up", "in all of its cells the two crystals have mixed, so the interface isn't abrupt: the barrier there is that of the mixed layer found, and not of the contact's own crystal and face, and the interface energy includes the heat of that reaction, as far as this thin cell and short search let it go", "the search could add or remove atoms at the chemical potentials given, as if from a reservoir, and the interface energy includes what that gained; had the two crystals been their only source, with pure elements left over or the alloy's proportions shifted, the same cells would give 0.60 J/m², or less if those elements reacted in turn"]}, "run_times": ["structure search with the learned potential PET-MAD, 6 runs (148 to 169 atoms): 695 to 895 s each on 16 vCPUs (AMD EPYC).", "r²SCAN relaxation in our DFT code, 2 runs (152 to 164 atoms): 199 to 291 s each on 16 vCPUs (AMD EPYC).", "r²SCAN single point in our DFT code (152 atoms): 610 s on 16 vCPUs (AMD EPYC).", "r²SCAN single point in our DFT code (164 atoms): 120 s on 60 vCPUs (Intel Xeon)."]}